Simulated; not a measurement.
{"formula": "Tl2Ni3S4", "space_group": "Fmmm", "property": "Bader charges", "method": {"name": "r²SCAN, with Bader's analysis of the density", "program": "our DFT code", "known_error": "In our tests on over 100 crystals, our DFT code's and VASP's mean charges of an element differed by 0.01 e in the median, and by about 0.3 e at most, in perchlorates, where our DFT code's match a calculation with all the electrons."}, "notes": ["A Bader charge is not an oxidation state: in a salt it's usually smaller, and in an alloy it also counts how the atoms share the space.", "Our own script averages the atoms' charges, and gives any maximum of the density on a bond between two like atoms of a non-metal or metalloid to those atoms.", "The values leave out spin–orbit coupling."], "caution": "The crystal's structure or ground state is in some doubt; see the notes after the results.", "values": {"mean_charges_e": {"Tl": 0.61, "Ni": 0.5, "S": -0.68}, "mean_basin_volumes_Å3": {"Tl": 28.9, "Ni": 12.2, "S": 23.1}}, "structure": {"cell": {"a": 5.798, "b": 9.986, "c": 12.916}, "sites": [["Tl", "8i", 0, 0, 0.3477], ["Ni", "4a", 0, 0, 0], ["Ni", "8e", 0.25, 0.25, 0], ["S", "16m", 0, 0.1666, 0.1112]], "relaxed_in": "r²SCAN", "starting_structure": "a calculated one, made by putting other elements into a structure from the Materials Project or the Crystallography Open Database and relaxing it with the learned potential PET-OMat"}, "ground_state": {"method": "r²SCAN", "program": "our DFT code", "energy_above_hull_meV_per_atom": 0, "magnetic_order": "none"}, "notes_on_the_results": {"notes": ["The remaining notes are on the crystal's structure and ground state.", "Without spin–orbit coupling, a narrow gap in r²SCAN of a compound of Sb, Te, Hg or Tl can be too wide as well as too narrow."]}, "run_times": {"this_property": ["Our DFT code, r²SCAN single point with Bader charges (9 atoms, 245 k-points): 29 s on 4 vCPUs (Intel Xeon)."]}}